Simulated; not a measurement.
{"material": "amorphous SiO₂/largely crystalline HfO₂ with an oxide layer of 50% La and 50% Y", "family": "dipole layers between amorphous silica and largely crystalline hafnia", "design": {"dopant": "Y", "codopant": "La", "share": 50}, "added_cations_1e14_per_cm2": {"La": 3.63, "Y": 3.63}, "method": "Learned potentials made this structure. NEP89 quenched the two films, and PET-MAD relaxed them, and then, with every mass set to 25 u, melted the middle of the stack at 5000 K, held it at 3200 K for 4.5 ps, cooled it to 1400 K in 9 ps and then to 100 K, and relaxed it. r²SCAN at 500 eV (PAW, Γ point, dipole correction) then relaxed it for up to 12 steps, towards 0.12 eV/Å. Atoms tagged 0 stayed where the potentials put them, and those tagged 2 moved as one body. The undoped stacks' and crystalline oxides' values were calculated beforehand in the DFT code, with the same PAW files. A threshold shift is the vacuum step of a blank, which is the same stack with a layer of HfO₂, less this stack's.", "check_against_measurements": "This method missed its check: for six elements, differences between mean shifts were 0.32 V off, where 0.25 was allowed and predicting no change gives 0.44. That supports a large change's direction, and not its size. The other quantities are unchecked. Measured with Y alone, in other stacks: −0.14 V for 0.1 nm of its oxide, and −0.22 V for 0.7 nm (Zheng et al., IEEE Transactions on Electron Devices, 2022).", "limits": "There is no silicon channel, gate metal or fixed charge, and the layer was put at the interface by hand. The potentials have no explicit long-range electrostatics. PET-MAD's energies favour large dipoles more than r²SCAN's do, so it probably exaggerates differences between layers. The slab's free faces can set its gap. The melt's height is fixed by an assumed volume for each oxide, which the added thickness mostly repeats.", "note": "This is one small glass. Its step scatters from glass to glass by 0.6 to 1.2 V, depending on the layer, so only the mean of many is a prediction. A state's shares are as the DFT code divides it among the atoms, and another division would give other shares.", "zero_of_the_shifts": "The blank only adds HfO₂ to HfO₂, which should shift nothing, yet its vacuum step lies 0.26 ± 0.05 V from that of the stack with no layer, for an unknown cause. So the zero of these shifts is unsure by about that much, and those from the blank were mostly more negative than the measured ones.", "threshold_shift_of_all_cells_V": {"mean": -0.47, "standard_error": 0.073, "cells": 127, "mean_from_the_stack_with_no_layer": -0.209}, "r2SCAN": {"vacuum_step_hafnia_less_silica_eV": -1.636, "slab_gap_eV": 4.03, "highest_filled_state_shares": {"O": 0.93, "Si": 0.01, "Hf": 0.01, "Y": 0.02, "La": 0.04}, "lowest_empty_state_shares": {"O": 0.39, "Si": 0.0, "Hf": 0.6, "Y": 0.0, "La": 0.0}, "threshold_shift_V": -0.75, "largest_force_left_eV_per_angstrom": 0.101, "dopants": {"La": {"effective_coordination_number": 5.24, "oxygen_bond_angstrom": 2.416, "share_of_its_oxygens_on_Si": 0.42, "share_of_its_oxygens_on_Hf": 0.53}, "Y": {"effective_coordination_number": 5.38, "oxygen_bond_angstrom": 2.259, "share_of_its_oxygens_on_Si": 0.45, "share_of_its_oxygens_on_Hf": 0.6}}, "Si_O_Si_bridges": 41, "oxygens_on_one_Si": 14, "O_O_bonds": 0}, "structure_from_the_learned_potentials": {"cell_angstrom": [10.5, 10.5, 30.0], "elements": "O Si Si Si O O O Si O O O Si Si O Si O Si Si Si O Si O O Si O O O Si Si O O O O O Si O O Si O O Si O O O O Si O O Si O O O O Si O Si O O O Si Si O O Si O O O O O O O O Hf O O Hf O O O O Hf O O Hf Hf O Hf O O O Hf O Hf O O O O O Hf O Hf O O O Hf O O Hf O O Hf Hf O O Hf O O O O Hf Hf O O O O Hf O Hf O O Hf O O O Hf O O O Hf O Hf O O Hf O O O Y O O O O O Y La Y O O O La La La O Y", "tags": "11100011111001000110111001011001110001011000001100101011000001110010000121212211121221122211111221212111221211112122221122111122221211222222112111111111111111111111", "positions_angstrom": [[3.996, 2.254, 11.985], [4.044, 3.895, 11.77], [6.436, 7.329, 9.511], [1.159, 3.825, 6.269], [6.919, 7.622, 6.284], [6.469, 1.469, 6.506], [10.147, 4.022, 10.184], [9.357, 2.698, 10.678], [9.954, 0.108, 12.899], [7.641, 0.502, 11.553], [4.189, 9.962, 11.737], [8.874, 3.632, 6.594], [10.361, 4.846, 8.769], [0.895, 4.023, 14.451], [3.841, 4.795, 6.072], [1.033, 4.197, 7.855], [7.846, 0.888, 7.183], [7.122, 1.215, 10.119], [4.668, 9.915, 10.214], [4.77, 3.497, 5.674], [6.917, 8.096, 15.032], [9.981, 1.259, 10.217], [1.207, 9.047, 13.775], [8.081, 8.376, 7.168], [1.217, 0.791, 8.505], [8.264, 8.367, 15.967], [1.856, 8.238, 7.686], [1.015, 10.243, 12.694], [0.459, 0.018, 9.714], [8.982, 2.022, 6.888], [10.392, 9.069, 9.138], [5.286, 4.483, 12.59], [5.569, 8.56, 10.191], [7.131, 8.112, 13.402], [2.26, 1.358, 7.403], [3.602, 4.779, 7.672], [3.718, 9.927, 8.896], [8.682, 1.055, 12.768], [2.317, 4.683, 5.48], [7.764, 2.717, 10.258], [3.416, 1.6, 13.34], [7.567, 8.204, 8.728], [1.594, 2.268, 6.254], [10.159, 4.002, 5.642], [4.715, 6.122, 5.751], [6.066, 3.047, 6.557], [2.67, 4.507, 12.445], [5.578, 0.812, 10.065], [0.318, 7.854, 8.162], [0.245, 6.421, 8.935], [1.229, 10.048, 11.086], [8.157, 9.908, 6.627], [7.315, 3.868, 14.524], [4.162, 3.597, 8.614], [9.228, 2.562, 12.334], [2.406, 4.304, 14.069], [7.372, 3.883, 6.032], [3.384, 2.216, 8.215], [7.768, 0.681, 8.769], [3.17, 9.232, 7.52], [5.41, 7.195, 6.761], [4.062, 4.05, 10.151], [6.971, 6.368, 10.65], [1.395, 8.966, 15.411], [5.585, 6.609, 8.276], [2.811, 0.039, 6.626], [1.962, 0.943, 13.193], [9.612, 7.793, 7.041], [8.996, 4.578, 7.917], [4.389, 8.449, 6.829], [5.712, 3.369, 8.129], [6.03, 6.804, 15.349], [4.248, 0.014, 24.091], [1.732, 5.314, 20.818], [5.72, 0.015, 22.706], [3.072, 10.416, 20.409], [2.955, 8.771, 24.463], [8.24, 7.013, 22.512], [5.002, 9.071, 17.448], [7.47, 0.019, 18.665], [8.487, 0.103, 20.412], [8.243, 3.514, 22.513], [2.995, 9.118, 15.683], [4.248, 3.514, 24.094], [6.832, 5.267, 22.998], [1.809, 8.707, 20.794], [0.568, 5.355, 18.837], [5.715, 7.015, 22.704], [0.149, 1.764, 24.514], [0.148, 8.765, 24.517], [6.061, 1.762, 18.869], [7.038, 1.747, 20.823], [8.424, 3.454, 20.419], [4.661, 3.111, 19.381], [4.268, 5.239, 20.634], [2.994, 0.015, 22.506], [5.396, 8.763, 24.519], [4.298, 8.676, 20.666], [9.5, 3.514, 24.094], [9.014, 5.943, 14.676], [1.581, 5.268, 22.992], [2.247, 1.769, 20.881], [9.576, 8.931, 20.2], [9.735, 7.078, 18.428], [1.585, 1.766, 22.991], [0.464, 7.017, 22.701], [7.021, 7.001, 18.934], [6.835, 1.764, 22.999], [3.296, 1.457, 16.73], [9.57, 5.147, 20.161], [9.649, 6.803, 16.264], [8.461, 7.071, 20.253], [5.72, 3.515, 22.707], [7.118, 5.246, 20.873], [1.584, 8.767, 22.99], [0.469, 0.016, 22.7], [0.146, 5.266, 24.517], [5.393, 5.266, 24.52], [7.128, 8.796, 20.853], [2.966, 3.603, 20.366], [9.498, 7.015, 24.094], [8.246, 0.008, 22.514], [6.162, 9.561, 15.191], [1.941, 6.878, 18.676], [9.532, 1.793, 20.036], [5.728, 8.717, 19.26], [2.992, 3.517, 22.51], [9.502, 0.012, 24.093], [8.206, 5.267, 24.468], [8.209, 1.767, 24.469], [4.456, 0.025, 16.174], [2.952, 5.27, 24.463], [10.169, 4.939, 17.036], [1.913, 0.016, 18.808], [6.833, 8.765, 22.997], [2.988, 7.024, 22.508], [0.467, 3.517, 22.702], [2.956, 1.767, 24.462], [4.245, 7.016, 24.092], [5.396, 1.764, 24.52], [3.154, 6.971, 20.401], [4.582, 6.964, 18.903], [8.206, 8.764, 24.47], [5.739, 5.17, 19.207], [7.223, 3.545, 18.825], [0.512, 9.887, 16.433], [1.724, 3.704, 18.732], [6.014, 10.003, 12.966], [6.075, 1.421, 16.823], [3.229, 2.868, 14.354], [7.749, 0.888, 14.045], [5.16, 4.918, 17.314], [4.852, 0.305, 19.52], [9.4, 3.754, 15.182], [3.959, 6.876, 16.566], [8.034, 0.314, 16.271], [3.302, 5.273, 15.006], [4.53, 0.732, 14.148], [9.473, 1.88, 16.389], [5.356, 3.612, 15.451], [7.196, 5.697, 12.873], [1.183, 1.717, 17.367], [0.986, 7.447, 15.885], [0.707, 8.754, 18.753]]}, "structure_after_r2SCAN": {"cell_angstrom": [10.5, 10.5, 30.0], "elements": "O Si Si Si O O O Si O O O Si Si O Si O Si Si Si O Si O O Si O O O Si Si O O O O O Si O O Si O O Si O O O O Si O O Si O O O O Si O Si O O O Si Si O O Si O O O O O O O O Hf O O Hf O O O O Hf O O Hf Hf O Hf O O O Hf O Hf O O O O O Hf O Hf O O O Hf O O Hf O O Hf Hf O O Hf O O O O Hf Hf O O O O Hf O Hf O O Hf O O O Hf O O O Hf O Hf O O Hf O O O Y O O O O O Y La Y O O O La La La O Y", "tags": "11100011111001000110111001011001110001011000001100101011000001110010000121212211121221122211111221212111221211112122221122111122221211222222112111111111111111111111", "positions_angstrom": [[3.68, 2.236, 11.823], [3.87, 3.878, 11.711], [6.42, 7.346, 9.504], [1.159, 3.825, 6.269], [6.919, 7.622, 6.284], [6.469, 1.469, 6.506], [10.151, 4.017, 10.175], [9.348, 2.699, 10.654], [9.869, 0.042, 12.832], [7.636, 0.496, 11.486], [4.106, 9.96, 11.705], [8.874, 3.632, 6.594], [10.361, 4.846, 8.769], [0.666, 4.089, 14.211], [3.841, 4.795, 6.072], [1.033, 4.197, 7.855], [7.846, 0.888, 7.183], [7.1, 1.236, 10.091], [4.644, 9.92, 10.205], [4.77, 3.497, 5.674], [6.809, 8.141, 14.88], [9.97, 1.266, 10.186], [1.068, 8.891, 13.622], [8.081, 8.376, 7.168], [1.217, 0.791, 8.505], [8.131, 8.35, 15.85], [1.856, 8.238, 7.686], [0.92, 10.156, 12.627], [0.441, 0.023, 9.689], [8.982, 2.022, 6.888], [10.392, 9.069, 9.138], [5.102, 4.352, 12.619], [5.58, 8.592, 10.19], [7.085, 8.199, 13.269], [2.26, 1.358, 7.403], [3.602, 4.779, 7.672], [3.718, 9.927, 8.896], [8.646, 1.041, 12.705], [2.317, 4.683, 5.48], [7.754, 2.732, 10.232], [3.24, 1.598, 13.234], [7.567, 8.204, 8.728], [1.594, 2.268, 6.254], [10.159, 4.002, 5.642], [4.715, 6.122, 5.751], [6.066, 3.047, 6.557], [2.504, 4.581, 12.285], [5.555, 0.831, 10.086], [0.318, 7.854, 8.162], [0.245, 6.421, 8.935], [1.216, 10.047, 11.044], [8.157, 9.908, 6.627], [7.147, 3.88, 14.431], [4.162, 3.597, 8.614], [9.215, 2.541, 12.305], [2.188, 4.35, 13.892], [7.372, 3.883, 6.032], [3.384, 2.216, 8.215], [7.768, 0.681, 8.769], [3.17, 9.232, 7.52], [5.41, 7.195, 6.761], [4.045, 4.095, 10.12], [6.918, 6.345, 10.619], [1.263, 8.927, 15.251], [5.585, 6.609, 8.276], [2.811, 0.039, 6.626], [1.841, 0.816, 13.251], [9.612, 7.793, 7.041], [8.996, 4.578, 7.917], [4.389, 8.449, 6.829], [5.712, 3.369, 8.129], [5.876, 6.864, 15.109], [4.216, -0.008, 23.823], [1.681, 5.297, 20.555], [5.688, -0.007, 22.438], [3.016, 10.392, 20.144], [2.924, 8.75, 24.195], [8.209, 6.991, 22.244], [4.868, 9.065, 17.254], [7.4, -0.013, 18.429], [8.448, 0.087, 20.157], [8.212, 3.492, 22.245], [2.851, 9.16, 15.52], [4.216, 3.493, 23.826], [6.8, 5.245, 22.73], [1.761, 8.681, 20.526], [0.523, 5.336, 18.602], [5.684, 6.994, 22.436], [0.117, 1.742, 24.246], [0.117, 8.744, 24.248], [6.003, 1.747, 18.65], [7.005, 1.732, 20.573], [8.376, 3.438, 20.15], [4.602, 3.092, 19.131], [4.208, 5.21, 20.375], [2.963, -0.006, 22.237], [5.364, 8.741, 24.251], [4.253, 8.664, 20.427], [9.468, 3.492, 23.826], [8.861, 5.944, 14.504], [1.55, 5.247, 22.724], [2.19, 1.746, 20.614], [9.54, 8.939, 19.919], [9.686, 7.048, 18.238], [1.554, 1.744, 22.723], [0.432, 6.996, 22.433], [6.991, 6.985, 18.665], [6.804, 1.743, 22.731], [3.245, 1.532, 16.53], [9.53, 5.108, 19.925], [9.515, 6.768, 16.087], [8.414, 7.052, 19.988], [5.688, 3.494, 22.439], [7.072, 5.227, 20.607], [1.552, 8.745, 22.721], [0.437, -0.006, 22.432], [0.115, 5.244, 24.248], [5.362, 5.244, 24.252], [7.096, 8.778, 20.595], [2.912, 3.579, 20.1], [9.466, 6.993, 23.826], [8.214, -0.013, 22.245], [6.052, 9.6, 15.048], [1.91, 6.85, 18.42], [9.486, 1.777, 19.75], [5.68, 8.702, 19.018], [2.961, 3.495, 22.242], [9.471, -0.01, 23.825], [8.175, 5.245, 24.199], [8.177, 1.745, 24.2], [4.344, 0.041, 16.014], [2.921, 5.249, 24.195], [10.04, 4.913, 16.844], [1.888, -0.018, 18.528], [6.802, 8.743, 22.729], [2.957, 7.002, 22.24], [0.436, 3.495, 22.433], [2.925, 1.746, 24.194], [4.213, 6.995, 23.824], [5.365, 1.743, 24.252], [3.114, 6.955, 20.145], [4.559, 6.948, 18.684], [8.175, 8.742, 24.202], [5.677, 5.149, 18.946], [7.167, 3.525, 18.567], [0.349, 9.87, 16.222], [1.667, 3.683, 18.474], [5.96, 10.072, 12.859], [5.988, 1.404, 16.631], [2.968, 2.895, 14.185], [7.684, 0.925, 13.959], [5.053, 4.924, 17.079], [4.796, 0.296, 19.297], [9.217, 3.725, 15.012], [3.817, 6.865, 16.369], [7.97, 0.293, 16.126], [3.071, 5.29, 14.861], [4.46, 0.862, 14.029], [9.396, 1.876, 16.225], [5.149, 3.513, 15.262], [6.983, 5.74, 12.847], [1.088, 1.72, 17.149], [0.872, 7.428, 15.792], [0.669, 8.727, 18.472]]}, "run_times": ["melt and quench of 2 cells with the learned potential PET-MAD, 64 runs (164 atoms): 2,555 to 6,030 s each on 4 vCPUs (AMD EPYC, Intel Xeon).", "r²SCAN relaxation, 128 runs (164 atoms): 91 to 1,056 s each on 16 vCPUs (AMD EPYC, Intel Xeon).", "HSE06 single point, 4 runs (164 atoms): 394 to 1,043 s each on 16 vCPUs (AMD EPYC, Intel Xeon)."]}